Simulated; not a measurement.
{"formula": "SnRuIrO6", "space_group": "P4_2nm", "property": "refractive index and optical absorption", "method": {"name": "r²SCAN by independent particles, moved to HSE06's gap, without excitons, local fields, phonons or spin–orbit coupling", "program": "dft", "known_error": "We have no test on magnets, and in our tests on 54 other crystals with direct gaps over 1.2 eV, it missed the refractive index measured below the gap by 3% on average."}, "notes": ["Spin–orbit coupling, which is left out, may change the gap and this spectrum.", "The onsets share the error of HSE06's gap. In our one test on a magnet of a 4d or 5d metal HSE06's gap was about 2 eV wider than the measured one, and in 44 magnetic insulators of 3d metals it missed by 0.7 eV on average.", "Coordinates of k are in the reciprocal axes of the conventional cell.", "The remaining notes are on the crystal's structure and ground state.", "The magnetic orders were compared without spin–orbit coupling, which is strong on Ru and Ir, and can change which is lowest.", "r²SCAN can choose the wrong magnetic order, or give one to a crystal that really has none."], "caution": "Some of these results are doubtful; see the notes after them.", "values": {"refractive_index_at_long_wavelengths": 3.11, "electronic_permittivity": 9.69, "refractive_index_at_589_nm": 3.03, "refractive_index_at_589_nm_by_polarisation": {"across c": 3.16, "along c": 2.82}, "birefringence_at_long_wavelengths": 0.136, "birefringence_at_589_nm": 0.337, "abbe_number": null, "onset_of_direct_absorption_at_1_per_μm_eV": 1.67, "onset_above_band_gap_eV": 0.12, "onset_of_direct_absorption_at_10_per_μm_eV": 1.69, "direct_absorption_at_589_nm_per_μm": 33, "efficiency_of_an_ideal_solar_cell_0.5_μm_thick_by_direct_absorption_percent": 26.8}, "structure": {"cell": {"a": 4.582, "c": 9.546}, "sites": [["Sn", "2a", 0, 0, 0], ["Ru", "2a", 0, 0, 0.3319], ["Ir", "2a", 0, 0, 0.6683], ["O", "4c", 0.1855, 0.1855, 0.4994], ["O", "4c", 0.1971, 0.1971, 0.1702], ["O", "4c", 0.1971, 0.1971, 0.8305]], "relaxed_in": "r²SCAN", "starting_structure": "a calculated one from the Alexandria database"}, "ground_state": {"method": "r²SCAN", "program": "dft", "energy_above_hull_meV_per_atom": 66, "magnetic_order": "ferrimagnetic", "kind_of_order_is_decided_in_this_method": false}, "notes_on_the_results": {"notes": ["Every transition is moved up by 1.35 eV, which makes the least direct gap 1.67 eV, as in HSE06. The band gap in HSE06 is 1.55 eV, and without a phonon or the flip of a spin nothing is absorbed between the two.", "The transition across r²SCAN's least direct gap, at a point near k = (0.36, 0, 0), is weak: its Kane energy 2|p|²/m is 0.07 eV, as a mean over polarisations (0.02 across c and 0.16 along c). No transition at that point up to 3.0 eV higher has a mean Kane energy of 1 eV. But absorption is strong just above that gap, so the transition across the least direct gap doesn't describe the edge.", "Up to 9 eV, the mean ε₂, smoothed by 0.1 eV, has 5 peaks, of which the lowest in energy and the most prominent are 12 at 1.8 eV, 9.7 at 2.4 eV, 8.3 at 3.0 eV and 8.3 at 8.1 eV.", "Light of 589 nm lies above the direct gap, so the index there is the real part of a complex one, which we haven't tested and which can change fast with the wavelength. The mean index doesn't rise from 656 nm to 486, where it is 3.50 and 2.44, so it has no Abbe number.", "Sunlight (AM1.5G) offers 27.4 mA/cm² above the band gap of 1.55 eV, of which a film 500 nm thick on a mirror, with no reflection at its front, absorbs 23.4 by direct transitions. With only the radiative loss of a perfect absorber with that gap, a film's efficiency would be 26.8%. That is as uncertain as the absorption near the edge.", "The shift exceeds the gap that it corrects, so the strength of the absorption near the edge is uncertain. Where that absorption is strong, the index is uncertain too, even at long wavelengths. In a magnet one shift for all transitions is crude, and those within an ion's own shell, which colour many such crystals, are missing. If p, d or f levels of Ir form a band edge, spin–orbit coupling mixes them, which can brighten a weak or forbidden transition, though not one that parity forbids.", "HSE06 can hold up moments and open a false gap in a compound of a 4d or 5d metal that is really a metal, as many ruthenates and molybdates are.", "The remaining notes are on the crystal's structure and ground state.", "The magnetic order is undecided, since the lowest states are too close to rank with confidence.", "Without a U, the gap in r²SCAN of a compound with moments on an open d shell can be several times too narrow."]}, "run_times": {"this_property": ["HSE06 single point with band energies (18 atoms, 75 k-points, bands at 10 k-points, spin-polarised): 72 s on 16 vCPUs (AMD EPYC).", "r²SCAN single point with independent-particle optics (18 atoms, 196 k-points, 98-point k-mesh for the optics, 151 bands, k·p interpolation between the k-points, spin-polarised): 2.5 min on 4 vCPUs (Intel Xeon).", "r²SCAN single point with independent-particle optics (18 atoms, 196 k-points, 1 k-point for the optics, 41 empty bands, spin-polarised): 3.0 min on 4 vCPUs (Intel Xeon).", "Together these used 41 vCPU-minutes."]}}